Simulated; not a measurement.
{"formula": "BaRh2P2", "space_group": "C2/c", "property": "electric field gradients and quadrupole couplings", "method": {"name": "r²SCAN", "program": "dft", "known_error": "In our tests on 74 crystals, 83 quadrupole couplings of various elements lay typically 10% from the measured ones, and within 25% four times in five, though small ones can be far off."}, "notes": ["The gradients are for atoms at rest. Vzz is the tensor's principal value of largest size. A coupling is the size of eQVzz/h, for the isotope's tabulated quadrupole moment Q (Stone, IAEA, INDC(NDS)-0833, 2021)."], "caution": "Some of these results are doubtful; see the notes after them.", "values": {"sites": {"Ba": {"Vzz_1e21_V_per_m2": 3.8, "asymmetry": 0.8, "Vzz_axis": "at 83° to its shortest bond (to P)", "isotope": "137Ba", "quadrupole_coupling_size_MHz": 21.7, "highest_NQR_line_MHz": 11.9}, "Rh": {"Vzz_1e21_V_per_m2": -3.64, "asymmetry": 0.62}, "P": {"Vzz_1e21_V_per_m2": -3.34, "asymmetry": 0.22}}}, "structure": {"cell": {"a": 10.551, "b": 6.786, "c": 7.5, "beta": 132.21}, "sites": [["Ba", "4e", 0, 0.1098, 0.25], ["Rh", "8f", 0.1169, 0.3948, 0.7146], ["P", "8f", 0.1798, 0.3524, 0.0817]], "relaxed_in": "r²SCAN", "starting_structure": "a calculated one from the Open Quantum Materials Database"}, "ground_state": {"method": "r²SCAN", "program": "dft", "energy_above_hull_meV_per_atom": 12, "magnetic_order": "none"}, "notes_on_the_results": {"notes": ["At Rh and P, a coarser mesh of k-points may change the gradient by up to a quarter, or by 0.04 × 10²¹ V/m² where it is small.", "The remaining notes are on the crystal's structure and ground state.", "The crystal lies 12 meV per atom above another structure of this formula, one from the Materials Project in space group I4/mmm."]}, "run_times": {"this_property": ["r²SCAN single point with electric field gradients, 2 runs (10 atoms): 18 s (10×10×10 k-mesh) and 30 s (2,028 k-points) on 16 vCPUs (AMD EPYC)."]}}